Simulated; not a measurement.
{"title": "Si₂H₅* → SiH(SiH₃)* + H*, at neighbouring atoms of two dimers in one row (Ge–Si₂H₅ and Ge–H) on Ge(001)-2×1", "sort": "decomposition of an adsorbed fragment", "process": "epitaxy on Ge from the vapour, or its doping, pretreatment or contamination", "equation": "Si₂H₅* → SiH(SiH₃)* + H*", "surface": "Ge(001)-2×1: rows of dimers, eight to a cell. It is clean but for the reacting site. The site is neighbouring atoms of two dimers in one row (Ge and Ge), of which the first bears Si₂H₅ and the second H. In the equation, * marks a group on the surface.", "series": [{"series": "decomposition of an adsorbed fragment, as the site changes (reaction: Si₂H₅* → SiH(SiH₃)* + H*; crystal: Ge; face: (001)-2×1; cover of the other sites: none; other atom's group: H)", "what_changes": "the site", "here": "at neighbouring atoms of two dimers in one row (Ge–Si₂H₅ and Ge–H)"}, {"series": "decomposition of an adsorbed fragment, as the reaction changes (crystal: Ge; face: (001)-2×1; cover of the other sites: none; site: neighbouring atoms of two dimers in one row; other atom's group: H)", "what_changes": "the reaction", "here": "Si₂H₅* → SiH(SiH₃)* + H*, at neighbouring atoms of two dimers in one row (Ge–Si₂H₅ and Ge–H)"}, {"series": "decomposition of an adsorbed fragment, as the crystal changes (reaction: Si₂H₅* → SiH(SiH₃)* + H*; face: (001)-2×1; cover of the other sites: none; site: neighbouring atoms of two dimers in one row; other atom's group: H)", "what_changes": "the crystal", "here": "Ge, at neighbouring atoms of two dimers in one row (Ge–Si₂H₅ and Ge–H)"}], "method": {"slab": "The slab has 7 atomic layers, and was built at the bulk's r²SCAN+rVV10 lattice constants. Its lowest two layers are held, as is the underside's ending of H. The top's reconstruction and cover were chosen, and weren't tested against others. For this record DFT relaxed all but the 64 held atoms of the slab's 152 (Ge₁₁₂Si₂H₃₈), in a periodic cell of 16.00 by 16.00 Å at 90° (2.56 nm²) that is 27.5 Å high.", "dft": "Plane-wave PAW DFT in our DFT code, with a cutoff of 510 eV (around which the plane waves fade out), the single k-point (0.25, 0.25), Gaussian smearing of 0.02 eV and a dipole correction. Structures were converged on r²SCAN+rVV10's own forces, to 0.03 eV/Å unless a doubt says otherwise, by our optimiser, in which a learned potential only chooses the next point. Each energy is then a single point with a search for lower electronic states, magnetic ones included. The values in HSE06-D3(BJ), rev-vdW-DF2 and RPBE are such single points on r²SCAN+rVV10's structures, and not those methods' own minima or saddles. RPBE has no dispersion term, so can put a state that dispersion binds, as it does a large adsorbed molecule, far too high.", "search": "Paths were searched with the potential PET-MAD (PET-MAD-S 1.6, learned from r²SCAN without spin), with D3(BJ) added. From 5 choices of reacting atoms it relaxed 108 poses with the bonds half made, tried to climb from 19 of them to saddles, and drove the bonds from 10 other starts, and found 9 paths, repeats included. The choices were of these sorts: the group's H moves to a surface Ge atom that is bonded to its site, and its Si atom bonds to a surface Ge atom that is bonded to its site; the group's H moves to a surface Ge atom that is bonded to its site, and its Si atom bonds to a surface Ge atom that is two bonds from its site; the group's H moves to a surface Ge atom that is two bonds from its site, and its Si atom bonds to a surface Ge atom that is bonded to its site; the group's H moves to a surface Ge atom that is three or more bonds from its site, and its Si atom bonds to a surface Ge atom that is bonded to its site; the group's H moves to a surface Ge atom that is three or more bonds from its site, and its Si atom bonds to a surface Ge atom that is two bonds from its site. 2 of the lowest paths were then tried in DFT. The record gives one that runs downhill from the gas if there is one, and otherwise the lowest, preferring those without side reactions. Each saddle has a negative curvature in DFT, and was followed down on both sides. A lower path, or another reaction altogether, may exist.", "zero_point_terms": "They are harmonic, from the vibrations of 13 atoms at and around the reacting bonds, with all the others held. Each is for r²SCAN+rVV10's own states, and needn't suit a method whose value is between others.", "warnings": "The optimiser's points go through the program's interface for dynamics, which can warn of a trajectory's energy whenever the search jumps to an unrelated structure. A real change of electronic state at a given structure shows against its single point, and is then listed as a doubt."}, "known_errors": ["This sort of step missed our check against measurements. Against a barrier that we estimated from the measured lifetime of SiH₃ on Si(001) and an assumed prefactor, with zero-point terms added and the lowest of our mechanisms, r²SCAN+rVV10 was 0.34 eV too low (36% of its size). On the same structures the error was 0.34 eV (37%) in HSE06-D3(BJ), 0.53 eV (56%) in rev-vdW-DF2, 0.40 eV (43%) in RPBE.", "In 94 random steps of this kind, a second search with two to four times the tries found a path more than 0.1 eV lower, or one with no barrier, in 6, where barriers averaged 1.0 eV. Six slower ones hadn't ended, and neither search can find a mechanism that wasn't among its routes.", "On our structures, mostly of non-metals, VASP's single points repeated 133 of r²SCAN+rVV10's barriers to 0.008 eV on average (1% of their mean size), and 159 reaction energies to 0.012 eV (1%). A finer k-mesh moved such values by under 0.01 eV on average (under 1%), and by 0.17 eV at most.", "Energies are electronic ones, extrapolated to no smearing, with no zero-point, thermal or entropy terms and no spin–orbit coupling. They hold for this slab and coverage, and the slab's size wasn't varied for this case."], "doubts": ["Some of these results are doubtful; see the notes after them."], "reacting_bonds": {"site_and_mechanism": "the group's H moves to a surface Ge atom that is bonded to its site, and its Si atom bonds to a surface Ge atom that is bonded to its site", "bonds_to_form": ["H151–Ge12", "Si146–Ge12"], "bonds_to_break": ["Si146–H151"], "bonds_free_to_break_or_stay": ["Ge11–Ge12"]}, "outcome": "One saddle was found on the path.", "values": [{"quantity": "barrier", "definition": "The energy of the saddle less that of the path's start. In RPBE, another of the path's saddles or minima gives a larger value, which is the one given.", "eV": {"r²SCAN+rVV10": 0.63, "HSE06-D3(BJ)": 0.7, "rev-vdW-DF2": 0.65, "RPBE": 0.65}, "agreement": "The slab's 3 methods with dispersion span 0.07 eV, or 11% of r²SCAN+rVV10's value.", "zero_point_term_to_add_eV": {"r²SCAN+rVV10": -0.04}}, {"quantity": "reverse barrier", "definition": "The energy of the saddle less that of the path's end.", "eV": {"r²SCAN+rVV10": 0.48, "HSE06-D3(BJ)": 0.51, "rev-vdW-DF2": 0.47, "RPBE": 0.38}, "agreement": "The slab's 3 methods with dispersion span 0.04 eV, or 8% of r²SCAN+rVV10's value.", "zero_point_term_to_add_eV": {"r²SCAN+rVV10": -0.04}}, {"quantity": "reaction energy", "definition": "The energy of the path's end less that of the surface before the step. It's negative where the step releases energy. The product is the minimum in which this path ends, and may not be the lowest.", "eV": {"r²SCAN+rVV10": 0.13, "HSE06-D3(BJ)": 0.14, "rev-vdW-DF2": 0.17, "RPBE": 0.26}, "agreement": "The slab's 3 methods with dispersion agree on the sign, and span 0.04 eV, or 31% of r²SCAN+rVV10's value. RPBE, without dispersion, has the same sign as r²SCAN+rVV10.", "zero_point_term_to_add_eV": {"r²SCAN+rVV10": 0.0}}, {"quantity": "reaction energy to the lowest product found", "definition": "The same equation's energy, to the lowest product of a separate search over sites and conformers, which a learned potential proposed and DFT relaxed. No path to that product was calculated. This case's series take this value. Its route or site, before it relaxed: the group's H moves to a surface Ge atom that is bonded to its site, and its Si atom bonds to a surface Ge atom that is two bonds from its site. In it Ge7 is bonded to Ge23, Si146, Ge8 and Ge19; Ge12 is bonded to H151, Ge24, Ge28 and Ge11; Si146 is bonded to H152, Si147, Ge11 and Ge7; H151 is bonded to Ge12. It's the lower of the two in r²SCAN+rVV10, but in rev-vdW-DF2 the product of the plain reaction energy lies lower.", "eV": {"r²SCAN+rVV10": -0.1, "HSE06-D3(BJ)": -0.01, "rev-vdW-DF2": 0.28, "RPBE": 0.29}, "agreement": "The slab's 3 methods with dispersion disagree on the sign, and span 0.38 eV. RPBE, without dispersion, has the opposite sign to r²SCAN+rVV10."}], "rate_constants": {"about": "log₁₀ of rates in s⁻¹ over one saddle at one site, by harmonic transition-state theory. Each takes its method's energies, and r²SCAN+rVV10's quantum vibrations of the atoms that the zero-point terms cover, with those under 50 cm⁻¹ raised to that. The spread is that of the methods with dispersion. It isn't the whole error, since tunnelling, other paths, anharmonic motion and the other atoms' entropy are left out. None is given where a barrier is too low for the theory, or from a molecule that the method binds by under 3kT. They haven't been checked against measurements, and aren't rates of growth or etching.", "tables": [{"of": "From the path's start over the saddle. In RPBE another saddle or minimum gives a larger rise, so there the step is probably slower.", "rates": [{"celsius": 300, "log10_per_second": {"r²SCAN+rVV10": 7.7, "HSE06-D3(BJ)": 7.1, "rev-vdW-DF2": 7.5, "RPBE": 7.9}, "spread_in_decades": 0.6}, {"celsius": 400, "log10_per_second": {"r²SCAN+rVV10": 8.5, "HSE06-D3(BJ)": 8.0, "rev-vdW-DF2": 8.3, "RPBE": 8.7}, "spread_in_decades": 0.5}, {"celsius": 500, "log10_per_second": {"r²SCAN+rVV10": 9.1, "HSE06-D3(BJ)": 8.7, "rev-vdW-DF2": 9.0, "RPBE": 9.3}, "spread_in_decades": 0.4}]}, {"of": "Backwards from the path's end over the saddle.", "rates": [{"celsius": 300, "log10_per_second": {"r²SCAN+rVV10": 9.1, "HSE06-D3(BJ)": 8.8, "rev-vdW-DF2": 9.2, "RPBE": 9.9}, "spread_in_decades": 0.4}, {"celsius": 400, "log10_per_second": {"r²SCAN+rVV10": 9.7, "HSE06-D3(BJ)": 9.4, "rev-vdW-DF2": 9.8, "RPBE": 10.4}, "spread_in_decades": 0.4}, {"celsius": 500, "log10_per_second": {"r²SCAN+rVV10": 10.1, "HSE06-D3(BJ)": 9.9, "rev-vdW-DF2": 10.2, "RPBE": 10.8}, "spread_in_decades": 0.3}]}]}, "notes": ["HSE06-D3(BJ)'s values are less sure, since the program warned of the surface before the step and the path's start (dispersion reference change)."], "states": {"about": "All of these are r²SCAN+rVV10's, unless a key names another method. An atom's number is its place in the cell, and a bonded neighbour is any atom within about 1.3 times the sum of the covalent radii, which at a saddle can be a mere contact. Energies count from the surface before the step, with any arriving gas far away. An imaginary wavenumber is from DFT's curvature along a direction that the optimiser's model gave, so its size is a lower limit. Stiff vibrations are the harmonic ones above 1300 cm⁻¹, of the atoms around the reacting bonds alone. Bader's charges are left out where their basins were doubtful, and on a slab with covalent bonds between like atoms, where their signs can mislead. Löwdin's are on another scale, and are too positive by the electrons that their orbitals miss, as their mean shows. A slab's gap and edges are those of the whole thin slab at its k-points, surface states and underside included, so they aren't the material's own. Those points omit Γ, so they can overstate even the slab's gap, and serve only to compare states. The dipole is the whole cell's, and is positive where its positive end is on top.", "in_order": [{"state": "the surface before the step", "is": "a minimum", "energy_eV": 0.0, "lengths_Å": {"H151–Ge12": 4.53, "Si146–Ge12": 4.2, "Si146–H151": 1.49, "Ge11–Ge12": 2.51}, "stiff_vibrations_per_cm": [1859, 2182, 2199, 2210, 2236], "bonded_neighbours_Å": {"Ge11": "Si146 2.38, Ge23 2.45, Ge27 2.46, Ge12 2.51", "Ge12": "Ge28 2.43, Ge24 2.43, Ge11 2.51", "Si146": "H151 1.49, H152 1.49, Si147 2.35, Ge11 2.38", "H151": "Si146 1.49"}, "loewdin_charges_e": {"Ge11": -0.03, "Ge12": 0.18, "Si146": 0.29, "H151": -0.04, "mean of all atoms": 0.03}, "gap_eV": {"r²SCAN+rVV10": 0.74, "HSE06-D3(BJ)": 1.08}, "band_edges_from_the_vacuum_eV": {"r²SCAN+rVV10": {"highest_filled": -4.97, "lowest_empty": -4.23}, "HSE06-D3(BJ)": {"highest_filled": -5.07, "lowest_empty": -4.0}}, "dipole_e_Å": 0.14}, {"state": "the path's start", "is": "a minimum", "energy_eV": -0.03, "lengths_Å": {"H151–Ge12": 4.06, "Si146–Ge12": 4.07, "Si146–H151": 1.49, "Ge11–Ge12": 2.5}, "stiff_vibrations_per_cm": [1865, 2188, 2198, 2204, 2217], "bonded_neighbours_Å": {"Ge11": "Si146 2.39, Ge23 2.45, Ge27 2.46, Ge12 2.50", "Ge12": "Ge28 2.42, Ge24 2.43, Ge11 2.50", "Si146": "H151 1.49, H152 1.49, Si147 2.34, Ge11 2.39", "H151": "Si146 1.49"}, "loewdin_charges_e": {"Ge11": -0.03, "Ge12": 0.19, "Si146": 0.29, "H151": -0.05, "mean of all atoms": 0.03}, "gap_eV": {"r²SCAN+rVV10": 0.75, "HSE06-D3(BJ)": 1.09}, "dipole_e_Å": 0.12}, {"state": "the saddle", "is": "a saddle", "energy_eV": 0.61, "lengths_Å": {"H151–Ge12": 1.6, "Si146–Ge12": 2.59, "Si146–H151": 2.2, "Ge11–Ge12": 2.88}, "angles_deg": {"Si146–H151–Ge12": 85, "Ge11–Ge12–H151": 106, "H151–Si146–Ge12": 38, "Ge11–Ge12–Si146": 49}, "imaginary_wavenumber_per_cm": 263, "stiff_vibrations_per_cm": [1780, 2195, 2208, 2222, 2241], "bonded_neighbours_Å": {"Ge11": "Si146 2.28, Ge23 2.45, Ge27 2.46, Ge12 2.88", "Ge12": "H151 1.60, Ge24 2.46, Ge28 2.48, Ge11 2.88, Si146 2.59", "Si146": "H152 1.49, Ge11 2.28, Ge12 2.59, Si147 2.34", "H151": "Ge12 1.60"}, "loewdin_charges_e": {"Ge11": 0.05, "Ge12": 0.06, "Si146": 0.32, "H151": -0.01, "mean of all atoms": 0.03}, "gap_eV": {"r²SCAN+rVV10": 0.73, "HSE06-D3(BJ)": 1.08}, "dipole_e_Å": 0.2}, {"state": "the path's end", "is": "a minimum", "energy_eV": 0.13, "lengths_Å": {"H151–Ge12": 1.55, "Si146–Ge12": 2.41, "Si146–H151": 3.21, "Ge11–Ge12": 3.64}, "stiff_vibrations_per_cm": [1991, 2157, 2185, 2208, 2231], "bonded_neighbours_Å": {"Ge11": "Si146 2.36, Ge23 2.40, Ge27 2.40", "Ge12": "H151 1.55, Si146 2.41, Ge24 2.44, Ge28 2.46", "Si146": "H152 1.49, Si147 2.35, Ge11 2.36, Ge12 2.41", "H151": "Ge12 1.55"}, "loewdin_charges_e": {"Ge11": 0.16, "Ge12": 0.06, "Si146": 0.15, "H151": -0.03, "mean of all atoms": 0.03}, "gap_eV": {"r²SCAN+rVV10": 0.61, "HSE06-D3(BJ)": 0.91}, "dipole_e_Å": -0.04}]}, "structures": {"about": "Positions in Å of the reacting groups and the atoms that hold them, with the vacuum along +z. The slab is periodic in its plane, so two bonded atoms may be printed a cell apart. The minima and saddles are r²SCAN+rVV10's.", "the path's start": "Ge11 8.72 7.99 15.26; Ge12 11.19 8.02 14.86; Ge23 8.09 6.00 13.96; Ge24 11.91 5.84 14.07; Ge27 8.08 10.07 14.11; Ge28 11.91 10.21 14.13; Si146 8.17 7.48 17.52; Si147 7.30 5.31 17.55; H151 9.34 7.58 18.44; H152 7.09 8.37 18.03", "the saddle": "Ge11 8.54 8.02 15.22; Ge12 11.42 7.99 15.12; Ge23 8.11 5.93 14.03; Ge24 11.88 5.81 14.09; Ge27 8.14 10.13 14.03; Ge28 11.86 10.21 14.12; Si146 9.79 8.01 17.13; Si147 9.85 6.18 18.59; H151 11.93 7.99 16.64; H152 10.01 9.34 17.75", "the path's end": "Ge11 8.41 8.03 15.15; Ge12 12.05 7.99 15.37; Ge23 8.03 5.94 14.04; Ge24 11.96 5.90 14.11; Ge27 8.03 10.13 14.04; Ge28 11.95 10.13 14.15; Si146 10.10 8.06 16.79; Si147 9.74 6.35 18.35; H151 13.28 7.96 16.31; H152 10.03 9.39 17.46"}, "notes_on_the_results": {"doubts": ["A further relaxation, which began with an unpaired electron on each lone dangling bond, lowered the lowest product by 0.10 eV in r²SCAN+rVV10, and the values use that form. The way to it wasn't calculated, and any other state with two such bonds may be too high by about as much."]}, "run_times": ["relaxations with the learned potential PET-MAD and D3(BJ) (152 atoms): 159 s on 8 vCPUs (Intel Xeon).", "r²SCAN+rVV10 relaxation in our DFT code, with the learned potential PET-MAD choosing the steps, 13 runs (152 to 154 atoms): 177 to 1,128 s each on 16 vCPUs (AMD EPYC, Intel Xeon).", "r²SCAN+rVV10 single point in our DFT code, with a search for lower electronic states, 13 runs (152 atoms): 267 to 1,637 s each on 16 vCPUs (AMD EPYC, AMD EPYC 9755, Intel Xeon).", "search for the step's paths with the learned potential PET-MAD and D3(BJ) (152 atoms): 4,876 s on 16 vCPUs (Intel Xeon).", "r²SCAN+rVV10 search for saddles and their ends in our DFT code, with the learned potential PET-MAD choosing the steps (152 atoms): 4,925 s on 16 vCPUs (AMD EPYC).", "rev-vdW-DF2 single point in our DFT code, with a search for lower electronic states, 2 runs (152 atoms): 342 to 541 s each on 16 vCPUs (Intel Xeon).", "RPBE single point in our DFT code, with a search for lower electronic states, 2 runs (152 atoms): 185 to 832 s each on 16 vCPUs (AMD EPYC, Intel Xeon).", "HSE06-D3(BJ) single point in our DFT code, with a search for lower electronic states, 2 runs (152 atoms): 40 to 43 s each on one H100.", "rev-vdW-DF2 single points on 3 structures in our DFT code, with a search for lower electronic states (152 atoms): 603 s on 16 vCPUs (AMD EPYC).", "RPBE single points on 3 structures in our DFT code, with a search for lower electronic states (152 atoms): 1,126 s on 16 vCPUs (Intel Xeon).", "HSE06-D3(BJ) single points on 3 structures in our DFT code, with a search for lower electronic states (152 atoms): 119 s on one H100.", "r²SCAN+rVV10 force constants by finite differences in our DFT code, 4 runs (152 atoms): 1,922 to 3,691 s each on 16 vCPUs (AMD EPYC, Intel Xeon).", "search for the lowest product with the learned potential PET-MAD and D3(BJ) (152 atoms): 670 s on 16 vCPUs (AMD EPYC)."]}